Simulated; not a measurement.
{"formula": "AgMg2InTe4", "space_group": "I-42m", "property": "band gap under pressure", "method": {"name": "r²SCAN+rVV10, from cells of slightly less and more volume with the shape and atoms relaxed, at 0 K", "program": "dft", "known_error": "In our tests of r²SCAN on nine mostly stiff crystals without moments, the gap's dE/d ln V was on average 1.0 eV from the measured one and its dE/dP 7 meV per GPa, though a soft crystal's error per GPa can be many times that."}, "notes": ["The slopes leave out spin–orbit coupling, which can change them.", "The remaining notes are on the crystal's structure and ground state.", "r²SCAN+rVV10 puts Cu's and Ag's filled d levels too high, so such a compound's gap is typically 0.6 to 1.1 eV too narrow, and can close.", "With spin–orbit coupling a gap in r²SCAN+rVV10 is usually too narrow, so it needn't be nearer the real one than the gap without."], "values": {"gap_slope_with_pressure_meV_per_GPa": 72.6, "gap_slope_with_log_volume_eV": -2.98, "least_direct_gap_slope_with_log_volume_eV": -2.98, "hydrostatic_bulk_modulus_GPa": 41.1}, "structure": {"cell": {"a": 6.483, "c": 12.724}, "sites": [["Ag", "2a", 0, 0, 0], ["Mg", "4d", 0, 0.5, 0.25], ["In", "2b", 0, 0, 0.5], ["Te", "8i", 0.2496, 0.2496, 0.1259]], "relaxed_in": "r²SCAN+rVV10", "starting_structure": "a calculated one from the Alexandria database"}, "ground_state": {"method": "r²SCAN+rVV10", "program": "dft", "energy_above_hull_meV_per_atom": 9, "band_gap_eV": 1.65, "band_gap_with_spin_orbit_eV": 1.43, "magnetic_order": "none"}, "notes_on_the_results": {"notes": ["With 2% less and more volume (steps of 0.02 in ln V), and the shape and atoms relaxed, the pressure changes by +0.86 and −0.78 GPa, which is a bulk modulus of 41.1 GPa. Each 1% of volume changes a by 0.32% and c by 0.36%.", "The r²SCAN+rVV10 gap changes by +61 meV when squeezed and by −59 meV when stretched, so dE/d ln V is −2.98 eV and dE/dP is 72.6 meV per GPa.", "The gap stays direct, so the least direct gap has nearly the same slope."]}, "run_times": {"this_property": ["r²SCAN+rVV10 relaxation in a fixed cell, 5 runs (8 atoms, 147 k-points): from 9 s (1 step) to 30 s (3 steps) on 16 vCPUs (AMD EPYC), summing to 91 s.", "r²SCAN+rVV10 single point with band energies, 3 runs (8 atoms, 32 k-points, bands at 31 k-points): 15 to 40 s each on 4 vCPUs (AMD EPYC), summing to 92 s.", "Together these used 30 vCPU-minutes."]}}